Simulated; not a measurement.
{"formula": "AgMg2GaSe4", "space_group": "I-42m", "property": "surface energy and band edges", "of": {"face": "(1 1 0)", "terminations": ["AgGaSe2, with Se at 1.97 Å beneath it as cut", "Se, with 2 Mg at 0.15 Å beneath it as cut"]}, "method": {"name": "r²SCAN+rVV10 on a slab, with HSE06 for the band edges that are marked so", "program": "dft", "known_error": "In our tests on ten faces, ionisation energies were on average 0.4 eV off in HSE06 and 0.8 in r²SCAN, and up to 1.1 and 1.7 too low (MgO), and seven faces' affinities 0.3 and 0.4 eV off on average, and up to 0.9 and 1.2; the surface energy is untested."}, "notes": ["The cut breaks 4.2 Mg–Se (2.56 Å), 2.1 Ag–Se (2.66 Å) and 2.1 Ga–Se (2.41 Å) bonds per nm², for the two new faces together.", "The slab's two sides differ, so its energy and stress are their means, and any pair of numbers is in the order of the terminations.", "The slab is bare and stoichiometric. A learned potential (PET-OMat) chose its cut and starting positions, from which r²SCAN+rVV10 relaxed it, with its middle held. A reconstruction may have been missed.", "The remaining notes are on the crystal's structure and ground state.", "r²SCAN+rVV10 puts Cu's and Ag's filled d levels too high, so such a compound's gap is typically 0.6 to 1.1 eV too narrow, and can close."], "structure": {"cell": {"a": 5.987, "c": 11.27}, "sites": [["Ag", "2a", 0, 0, 0], ["Mg", "4d", 0, 0.5, 0.25], ["Ga", "2b", 0, 0, 0.5], ["Se", "8i", 0.2324, 0.2324, 0.3769]], "relaxed_in": "r²SCAN+rVV10", "starting_structure": "a calculated one, made by putting other elements into a structure from the Materials Project or the Crystallography Open Database and relaxing it with the learned potential PET-OMat", "slab": {"atoms": 40, "thickness_A": 21.2, "surface_cell": {"a": 7.05, "b": 7.05, "gamma": 106.2}}}, "values": {"mean_surface_energy_J_per_m2": 0.56, "ionisation_energy_eV": [6.23, 6.09], "electron_affinity_eV": [4.24, 4.1], "ionisation_energy_hse06_eV": [6.57, 6.47], "electron_affinity_hse06_eV": [4.05, 3.94], "mean_tensile_surface_stress_averaged_over_directions_N_per_m": 0.4, "outer_atoms_move_out_from_slab_middle_A": [{"Se": 0.17, "Ag": -0.54, "Ga": -0.5}, {"Se": 0.36}]}, "ground_state": {"method": "r²SCAN+rVV10", "program": "dft", "energy_above_hull_meV_per_atom": 17, "magnetic_order": "none"}, "run_times": {"this_property": ["The learned potential PET-OMat, first guess at the structure, which DFT may not use (8 atoms): 8 s on 4 vCPUs (Intel Xeon).", "The learned potential PET-OMat, screening and relaxations of candidate slabs, 3 runs (at most 128 atoms): from 51 s (1 face) to 3.5 min (13 faces) on 16 vCPUs, summing to 5.9 min.", "r²SCAN+rVV10 single point, 6 runs (cell with vacuum): from 21 s (32 atoms, 16 k-points) to 67 s (64 atoms, 8 k-points) on 16 vCPUs (AMD EPYC), summing to 3.5 min.", "r²SCAN+rVV10 single point, 7 runs: from 11 s (8 atoms, 54 k-points) to 55 s (24 atoms, 16 k-points, cell with vacuum) on 4 vCPUs (AMD EPYC), summing to 3.6 min.", "r²SCAN+rVV10 relaxation in a fixed cell, 6 runs (cell with vacuum): from 20 s (24 atoms, 9 k-points, 6 steps) to 85 s (64 atoms, 6 k-points, 5 steps) on 16 vCPUs (AMD EPYC), summing to 4.3 min.", "r²SCAN+rVV10 single point with band energies, 3 runs (cell with vacuum): from 50 s (40 atoms, 9 k-points, bands at 13 k-points) to 2.9 min (64 atoms, 8 k-points, bands at 18 k-points) on 16 vCPUs (AMD EPYC), summing to 4.5 min.", "r²SCAN+rVV10 single point with band energies, 2 runs (8 atoms, bands at 1 k-point): 8 s (32 k-points) and 10 s (75 k-points) on 4 vCPUs (AMD EPYC).", "HSE06 single point with band energies (8 atoms, 75 k-points, bands at 1 k-point): 67 s on 16 vCPUs (AMD EPYC).", "HSE06 single point, 2 runs (24 atoms, cell with vacuum): 4.3 min (4 k-points) and 6.0 min (9 k-points) on 16 vCPUs (AMD EPYC).", "HSE06 single point (48 atoms, 3 k-points, cell with vacuum): 14 min on 32 vCPUs (AMD EPYC).", "Together these used 15 vCPU-hours.", "These runs were for 3 cuts of its faces together."]}}